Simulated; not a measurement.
{"formula": "Ta6Nb5Sb", "space_group": "Immm", "property": "relaxed structure and formation energy", "method": {"name": "r²SCAN", "program": "dft", "known_error": "On alloys and other crystals with few anions or none in our tests, it missed measured formation enthalpies by 0.05 eV per atom and volumes by 1.5% on average. Its competing phases and elements may have used any of our builds. Put on one zero, their energies agreed within 0.13 meV per atom in nine of ten, but about one magnetic run in fifty ended in another state."}, "notes": ["A learned potential took the relaxation's first steps, and DFT finished it. No distortion of lower symmetry was looked for, except any that an order of spins or orbitals brings, so the crystal may be unstable against one.", "The values with spin–orbit coupling rest on a further run, with no atom moved. All the others leave it out.", "The hull is built from a list of measured and predicted phases of these elements, in the same method. Most of those were relaxed by a learned potential and then loosely by DFT, which in a few left the potential's cell as it was.", "In our tests the cohesive energies of 22 transition metals missed by 0.4 eV per atom on average, and a compound carries its elements' errors in proportion.", "The states at the Fermi level are averaged over about 0.1 eV.", "A label such as Ta1 counts that element's sites, in the structure's order.", "The formation energy is relative to bcc Ta, bcc Nb and rhombohedral Sb.", "Our list of phases has no other structure of this formula, so none was compared."], "structure": {"cell": {"a": 4.675, "b": 9.385, "c": 9.979}, "sites": [["Ta", "4g", 0, 0.2536, 0], ["Ta", "8l", 0, 0.2542, 0.3308], ["Nb", "2b", 0, 0.5, 0.5], ["Nb", "4i", 0, 0, 0.1664], ["Nb", "4j", 0.5, 0, 0.3273], ["Sb", "2c", 0.5, 0.5, 0]], "relaxed_in": "r²SCAN", "before_relaxation": {"source": "a calculated one from the Alexandria database", "space_group": "Immm", "cell": {"a": 4.69, "b": 9.431, "c": 10.01}, "sites": [["Ta", "4g", 0, 0.253, 0], ["Ta", "8l", 0, 0.2539, 0.3307], ["Nb", "2b", 0, 0.5, 0.5], ["Nb", "4i", 0, 0, 0.1662], ["Nb", "4j", 0.5, 0, 0.3271], ["Sb", "2c", 0.5, 0.5, 0]]}}, "values": {"formation_energy_eV_per_atom": -0.03, "energy_above_hull_meV_per_atom": 103, "cohesive_energy_eV_per_atom": 6.9, "band_gap_eV": 0.0, "states_at_fermi_level_per_eV_per_atom": 1.09, "unenhanced_sommerfeld_coefficient_mJ_per_K2_per_mol_of_atoms": 2.58, "density_g_per_cm3": 12.68, "volume_Å3_per_atom": 18.24, "magnetic_order": "none", "formation_energy_with_spin_orbit_eV_per_atom": -0.032, "band_gap_with_spin_orbit_eV": 0.0, "states_at_fermi_level_with_spin_orbit_per_eV_per_atom": 1.08, "dimensions_of_bonding": 3, "is_polar": false, "nearest_neighbours_Å": {"Ta–Nb": 2.79, "Nb–Nb": 2.84, "Nb–Sb": 2.9}, "neighbours": {"Ta1": "6 Nb (2 at 2.88, 2 at 2.90 and 2 at 3.34 Å), 6 Ta (4 at 2.88 and 2 at 3.30 Å) and 2 Sb at 3.29 Å", "Ta2": "7 Nb (3 at 2.79 to 2.90 and 4 at 3.28 to 3.34 Å), 6 Ta (4 at 2.84 to 2.88 and 2 at 3.30 to 3.38 Å) and 1 Sb at 2.92 Å", "Nb1": "8 Ta (4 at 2.86 and 4 at 3.34 Å) and 6 Nb (4 at 2.87 and 2 at 3.27 Å)", "Nb2": "5 Nb (2 at 2.84, 2 at 2.87 and 1 at 3.32 Å), 8 Ta (4 at 2.90 and 4 at 3.28 Å) and 1 Sb at 3.33 Å", "Nb3": "8 Ta (2 at 2.79, 2 at 2.88 and 4 at 3.34 Å), 4 Nb (2 at 2.84, 1 at 3.27 and 1 at 3.45 Å) and 2 Sb at 2.90 Å", "Sb": "6 Nb (4 at 2.90 and 2 at 3.33 Å) and 8 Ta (4 at 2.92 and 4 at 3.29 Å)"}, "lowest_mixture_of_other_formulas": [{"formula": "Ta", "space_group": "P-42_1m", "share_of_atoms": 0.444, "formation_energy_eV_per_atom": -0.01, "lies_below_the_elements_reference": true, "structure_is_from": "the Materials Project"}, {"formula": "TaNb6Sb", "space_group": "Pm-3", "share_of_atoms": 0.333, "formation_energy_eV_per_atom": -0.2, "structure_is_by_analogy": true}, {"formula": "TaNb12Sb3", "space_group": "Pmmm", "share_of_atoms": 0.222, "formation_energy_eV_per_atom": -0.282, "structure_is_by_analogy": true}], "energy_above_that_mixture_meV_per_atom": 103}, "notes_on_the_results": {"notes": ["No lower state came from starting with parallel or opposed spins."]}, "run_times": {"relaxation_and_ground_state": ["The learned potential PET-MAD, first guess at the structure, which DFT may not use (12 atoms): 14 s on 4 vCPUs (AMD EPYC).", "r²SCAN single point, 17 runs (12 atoms): from 14 s (144 k-points, light settings) to 43 s (144 k-points, spin-polarised, light settings) on 4 vCPUs (Intel Xeon), summing to 7.9 min.", "r²SCAN single point, 4 runs: from 12 s (12 atoms, 432 k-points) to 19 s (24 atoms, 72 k-points, spin-polarised, light settings) on 16 vCPUs, summing to 61 s.", "r²SCAN relaxation, 2 runs (12 atoms): 14 s (160 k-points, 7 steps) and 23 s (432 k-points, 5 steps) on 16 vCPUs (AMD EPYC).", "r²SCAN single point with band energies (12 atoms, 288 k-points, bands at 204 k-points): 18 s on 16 vCPUs (AMD EPYC).", "r²SCAN single point with density of states (12 atoms, 81 k-points, 648-point k-mesh for the density of states): 10 s on 16 vCPUs (Intel Xeon).", "r²SCAN+SOC single point with density of states (12 atoms, 81 k-points, 648-point k-mesh for the density of states): 32 s on 16 vCPUs (AMD EPYC).", "Together these used 75 vCPU-minutes."]}}